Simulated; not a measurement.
{"formula": "K2EuSiSe5", "space_group": "P2_1/c", "property": "relaxed structure and ground state", "method": {"name": "r²SCAN", "program": "dft", "in_general": "The crystal is relaxed with density functional theory in a plane-wave PAW code, using r²SCAN, a meta-GGA functional, with spin. DFT starts from a learned potential's guess (PET-MAD or PET-OMat) where that lies near the starting structure, and from the starting structure too where the guess goes far. A few collinear magnetic orders are tried wherever a moment survives, and the relaxation keeps the starting symmetry unless such an order lowers it. All this is at 0 K, for perfectly ordered crystals, without zero-point energy, spin–orbit coupling, a Hubbard U or long-range dispersion forces.", "caveats": ["r²SCAN can make the volume of a compound of divalent Eu 5% too small. It also binds trivalent Eu too weakly, by about 0.6 eV for each Eu atom beyond its usual error, in our test against measurement."]}, "notes": ["r²SCAN can make the volume of a compound of divalent Eu 5% too small. It also binds trivalent Eu too weakly, by about 0.6 eV for each Eu atom beyond its usual error, in our test against measurement."], "caution": "Some of these results are doubtful; see the notes after them.", "values": {"volume_Å3_per_atom": 28.66, "density_g_per_cm3": 4.2, "formation_energy_eV_per_atom": -1.277, "cohesive_energy_eV_per_atom": 3.63, "band_gap_eV": 0.44, "least_direct_gap_eV": 0.44, "magnetic_order": "ferromagnetic", "net_spin_moment_μB_per_formula_unit": 7.0, "largest_atomic_spin_moment_μB": 6.85}, "structure": {"cell": {"a": 11.705, "b": 9.889, "c": 8.915, "beta": 91.29}, "sites": [["K", "4e", 0.0545, 0.1971, 0.0392], ["K", "4e", 0.1976, 0.5543, 0.8711], ["Eu", "4e", 0.485, 0.229, 0.1044], ["Si", "4e", 0.2532, 0.0221, 0.7923], ["Se", "4e", 0.0753, 0.5105, 0.1956], ["Se", "4e", 0.2464, 0.6269, 0.4938], ["Se", "4e", 0.2874, 0.2394, 0.8569], ["Se", "4e", 0.3993, 0.5363, 0.1397], ["Se", "4e", 0.413, 0.5651, 0.6615]], "relaxed_in": "r²SCAN", "starting_structure": "a measured one from the Crystallography Open Database", "before_relaxation": {"space_group": "P2_1/c", "cell": {"a": 11.669, "b": 9.844, "c": 8.917, "beta": 91.58}, "sites": [["K", "4e", 0.0602, 0.1973, 0.0443], ["K", "4e", 0.1959, 0.5581, 0.8718], ["Eu", "4e", 0.4838, 0.2337, 0.1029], ["Si", "4e", 0.2526, 0.0218, 0.7879], ["Se", "4e", 0.0742, 0.5159, 0.1947], ["Se", "4e", 0.2427, 0.622, 0.4944], ["Se", "4e", 0.2855, 0.2404, 0.8495], ["Se", "4e", 0.3977, 0.5405, 0.139], ["Se", "4e", 0.4063, 0.5638, 0.6556]]}}, "measured": ["Measured at 171 K: a = 11.669 Å, b = 9.844 Å, c = 8.917 Å and β = 91.58° (Evenson and Dorhout, Inorganic Chemistry, 2001; COD 4319632). The relaxed volume is 0.8% larger. In the measured cell, the relaxed fractional coordinates put every atom within 0.10 Å of its measured place. One Se atom's nearest Se in the measured crystal lies at 2.43 Å, and in the relaxed one those two lie 2.51 Å apart. Either the calculation or the measurement may be at fault, since published coordinates are often much less sure than the cell."], "notes_on_the_results": {"notes": ["Relaxed K₂EuSiSe₅: space group P2_1/c, 36 atoms in the primitive cell, 28.66 Å³ per atom, 4.20 g/cm³", "Neighbours: K1 has 8 Se at 3.23 to 3.94 Å, 1 Si at 3.67 Å and 1 K at 3.94 Å. K2 has 7 Se at 3.17 to 3.50 Å. Eu has 9 Se at 3.07 to 3.48 Å. Si has 4 Se (2 at 2.26, 1 at 2.28 and 1 at 2.33 Å) [SiSe₄ tetrahedron, angles 99 to 116°]. Se1 has 1 Si at 2.26 Å and 6 K at 3.29 to 3.86 Å. Se2 has 1 Si at 2.33 Å, 1 Se at 2.51 Å (Si–Se–Se 105°), 4 K at 3.38 to 3.94 Å and 1 Eu at 3.43 Å. Se3 has 1 Si at 2.26 Å, 2 Eu at 3.16 and 3.28 Å and 3 K (1 at 3.23, 1 at 3.29 and 1 at 3.94 Å). Se4 has 1 Si at 2.28 Å, 1 Se at 2.97 Å, 3 Eu (1 at 3.22, 1 at 3.24 and 1 at 3.48 Å) and 1 K at 3.33 Å. Se5 has 2 Se at 2.51 and 2.97 Å, 3 Eu (1 at 3.07 and 2 at 3.13 Å) and 1 K at 3.17 Å.", "DFT ends in this structure both from the starting structure and from a learned potential's guess.", "Formation energy: −1.277 eV per atom, from bcc K (space group Im-3m), distorted bcc Eu (space group Cmme, antiferromagnetic in r²SCAN), Si (space group Fd-3m) and trigonal Se (space group P3_121).", "Magnetism: undecided, since the lowest states are too close to rank with confidence. One has opposed spins and no net moment, and the results here are for another, which is ferromagnetic, with a net moment of 7.00 μB per formula unit (μ₀M = 0.316 T). The moments within atomic spheres, whose radii are about 0.4 of each atom's shortest bond and so grow with it, are Eu 6.85 μB.", "This is the lowest state found from 13 collinear starts. On the structure relaxed from parallel spins, rougher runs with fewer k-points give the states these energies in meV per Eu, by the share of Eu–Eu pairs that are opposed: parallel, 0; none at 4.48 Å, none at 4.91 Å and all at 11.71 Å, 0.0; none at 4.48 Å, all at 4.91 Å and none at 11.71 Å, +0.3; none at 4.48 Å, all at 4.91 Å and all at 11.71 Å, +0.3; all at 4.48 Å, none at 4.91 Å and none at 11.71 Å, +0.9. With the full k-points, and relaxed only where that promised a gain, the best other state lies within 0.1 meV per Eu of it. The list leaves out further states, from +0.5 up.", "Band gap (r²SCAN): 0.44 eV, direct, at a point near k = (0.29, 0, 0.25). Both edges belong to the majority spin. The valence bands are as high at the zone-boundary point k = (0.5, 0.5, −0.5), to within 0.01 eV. But r²SCAN puts europium's filled 4f states too high, so the real gap may be much wider. Here k is in the reciprocal axes of the conventional cell."], "on_the_method": {"caveats": ["The valence bands are as high at the zone-boundary point k = (0.5, 0.5, −0.5), to within 0.01 eV. But r²SCAN puts europium's filled 4f states too high, so the real gap may be much wider."]}}, "run_times": {"this_calculation": ["The learned potential PET-OMat, first guess at the structure, which DFT may not use (36 atoms): 8 s on 4 vCPUs (Intel Xeon).", "r²SCAN single point, 24 runs (spin-polarised): from 17 s (36 atoms, 12 k-points) to 3.2 min (36 atoms, 64 k-points) on 16 vCPUs, summing to 24 min.", "r²SCAN relaxation, 2 runs (36 atoms, spin-polarised): 62 s (12 k-points, 8 steps) and 2.9 min (24 k-points, 10 steps) on 16 vCPUs (AMD EPYC).", "r²SCAN single point with band energies, 3 runs (36 atoms, 48 k-points, spin-polarised): from 67 s (bands at 20 k-points) to 2.8 min (bands at 37 k-points) on 16 vCPUs (AMD EPYC), summing to 6.0 min.", "Together these used 9.1 vCPU-hours."]}}